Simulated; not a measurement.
{"formula": "LaMgPt2Al", "space_group": "I-4m2", "property": "optical response and colour of a metal", "method": {"name": "r²SCAN", "program": "dft", "known_error": "In our tests on 21 metals, its reflectance near 633 nm missed the measured one by 4 percentage points in the median, but by 19 to 28 in copper, TiN and AuAl₂, and in an earlier test by 38 in VN."}, "notes": ["The spectrum is that of independent particles, without local fields or spin–orbit coupling. The free electrons' damping isn't calculated, but taken as 0.1 eV. The transitions between bands are smeared by 0.1 eV, and their lifetimes, which would smooth peaks and dips, are left out.", "A reflectance is a flat surface's at normal incidence, and the colour is that of its mirror reflection in daylight. They and ε are means over polarisations. The film is free-standing and has that mean ε, and the sunlight is AM1.5G. The sphere is far smaller than the wavelength, and a value for a range is a mean over photon energy. The dip is the lowest clear local minimum from 390 to 750 nm, and its place is only rough.", "r²SCAN misplaces the f levels of La, so the transitions from or to them are unreliable.", "The lowest plasmon is taken as the first energy at which ε₁ rises through zero with an ε₂ under 2, or under 5 if that zero is sharp. The strongest peak of energy loss can lie far higher. Over 8 eV ε₁ often grazes zero, so the plasmon can be many eV wide, and another zero could have counted. Its energy hasn't been tested against measurement."], "structure": {"cell": {"a": 4.143, "c": 11.843}, "sites": [["La", "2a", 0, 0, 0], ["Mg", "2c", 0, 0.5, 0.25], ["Pt", "4e", 0, 0, 0.383], ["Al", "2d", 0, 0.5, 0.75]], "relaxed_in": "r²SCAN", "starting_structure": "a calculated one from the Open Quantum Materials Database"}, "values": {"unscreened_plasma_energy_of_free_electrons_eV": 4.79, "least_unscreened_plasma_energy_over_polarisations_eV": 4.21, "polarisation_of_plasmon_and_onset": "across c", "lowest_plasmon_eV": 12.29, "interband_onset_eV": null, "reflectance_percent": {"450 nm": 36, "550 nm": 56, "633 nm": 63, "650 nm": 64}, "permittivity_at_633_nm": {"ε1": -8.4, "ε2": 12}, "dip_in_reflectance": {"wavelength_nm": 450, "reflectance_percent": 36}, "interband_ε2": {"0.5 eV": 93, "0.75 eV": 66, "1 eV": 39, "1.25 eV": 28, "1.5 eV": 14, "2 eV": 11, "3 eV": 11, "5 eV": 6.8}, "plasmonic_quality_−ε1/ε2_at_633_nm": 0.71, "colour_CIELAB": {"L*": 79, "a*": 2, "b*": 19, "C*": 19}, "sunlight_absorbed_by_an_opaque_piece_percent": 35, "daylight_through_a_10_nm_film_percent": 41, "width_of_hyperbolic_range_eV": 0.0, "absorption_of_a_small_sphere_in_water_um2_per_um3": {"400 to 700 nm": 24, "700 to 1350 nm": 4.8}, "mean_interband_ε2_from_800_to_2500_nm": 44}, "ground_state": {"method": "r²SCAN", "program": "dft", "energy_above_hull_meV_per_atom": 15, "magnetic_order": "none"}, "notes_on_the_results": {"notes": ["The free electrons' plasma energy is 4.79 eV (5.1 across c and 4.2 along c). The plasmon is given for light polarised across c, where the crystal conducts best. That polarisation's ε₁ first rises through zero at 2.53 eV, but with an ε₂ of 6.8 that is too damped to count as a plasmon. The lowest zero that is sharp, or has little loss, is the plasmon at 12.29 eV.", "Up to 8 eV, the mean ε₂ of the transitions between bands has a local peak of 12 at 3.3 eV. For light polarised across c, the ε₂ of the transitions between bands is already over 1 at 0.3 eV, the lowest energy that is looked at, so no onset is given. A clear window, in which it stays under 1 just above the plasmon, is looked for only where the plasmon lies under 5 eV.", "At 633 nm, depending on the polarisation, it reflects 62% across c and 65% along c, a contrast of 3 points.", "Between 0.5 and 5 eV, a small sphere of it in water absorbs with its most prominent peak at 2.42 eV, where its cross-section for each volume is 34 μm² per μm³ and ε is −1.9 + 6.6i for the polarisation that absorbs most. By 5 eV that cross-section has risen further, to 73. The sphere's plasmon needs ε₁ near −3.5 and a small ε₂.", "From 3.04 eV to 3.44 eV, ε₁ is negative for one polarisation and positive for another, and that is the widest of several such stretches. But to count as hyperbolic it has to be larger in size than ε₂ in both, and no such range is 0.05 eV wide. Within that stretch it comes nearest at 3.23 eV, where ε is 1.3 + 12i across c and −1.3 + 12i along c."]}, "run_times": {"this_property": ["r²SCAN single point with independent-particle optics (5 atoms, 576 k-points, 85 bands, k·p interpolation between the k-points): 58 s on 4 vCPUs (AMD EPYC)."]}}